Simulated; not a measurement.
{"formula": "LiAlS2", "space_group": "Pna2_1", "property": "Bader charges", "method": {"name": "r²SCAN, with Bader's analysis of the density", "program": "our DFT code", "known_error": "In our tests on over 100 crystals, our DFT code's and VASP's mean charges of an element differed by 0.01 e in the median, and by about 0.3 e at most, in perchlorates, where our DFT code's match a calculation with all the electrons."}, "notes": ["A Bader charge is not an oxidation state: in a salt it's usually smaller, and in an alloy it also counts how the atoms share the space.", "Our own script averages the atoms' charges, and gives any maximum of the density on a bond between two like atoms of a non-metal or metalloid to those atoms.", "The remaining notes are on the crystal's structure and ground state.", "The gap in r²SCAN is typically 20 to 30% too narrow, by our tests."], "values": {"mean_charges_e": {"Li": 0.89, "Al": 2.36, "S": -1.62}, "mean_basin_volumes_Å3": {"Li": 3.7, "Al": 5.2, "S": 35.3}}, "structure": {"cell": {"a": 6.509, "b": 7.871, "c": 6.21}, "sites": [["Li", "4a", 0.0846, 0.1225, 0], ["Al", "4a", 0.0737, 0.626, 0.0046], ["S", "4a", 0.0639, 0.6134, 0.3687], ["S", "4a", 0.0957, 0.1392, 0.3933]], "relaxed_in": "r²SCAN", "starting_structure": "a calculated one from the Materials Project"}, "ground_state": {"method": "r²SCAN", "program": "our DFT code", "energy_above_hull_meV_per_atom": 0, "magnetic_order": "none"}, "run_times": {"this_property": ["Our DFT code, r²SCAN single point with Bader charges (16 atoms, 120 k-points): 20 s on 4 vCPUs (Intel Xeon)."]}}